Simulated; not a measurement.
{"formula": "HfRhBi", "space_group": "F-43m", "property": "core-level binding energy in X-ray photoemission", "of": {"line": "Hf 4f7/2"}, "method": {"name": "HSE06 without the valence electrons' spin–orbit coupling, with a core electron taken out of one atom in a supercell of 24 atoms, and the valence electrons relaxed (ΔSCF)", "program": "dft", "known_error": "In our tests without moments, this calculation in HSE06 put 15 measured lines of elements past Ti too low by 0.4 to 2.8 eV, so only differences between one element's crystals should be set against measurements."}, "notes": ["The hole leaves the supercell charged. The DFT code adds 0.14 eV for its periodic images, with the electrons' permittivity of 18.5 that it gives in r²SCAN.", "Counted from the valence band's top, an energy tells as much of that top as of the atom's charge, and a spectrum that is counted from the Fermi level would lie higher.", "If the valence band's top is mainly of the p states of Bi, spin–orbit coupling would raise it, and the energy with it, by tenths of an eV.", "The energies are the calculation's own, with no measured line to set their scale. In the supercell, the DFT code's search for a lower state of the electrons was off. Satellites, vibrations and surfaces are left out.", "The remaining notes are on the crystal's structure and ground state.", "The ground state's two gaps alone don't show whether spin–orbit coupling has inverted the bands.", "Without spin–orbit coupling, the gap in r²SCAN of a compound of Pb, Bi or Po can be far wider than the real one, as it is in PbTe and Bi₂Te₃."], "structure": {"cell": {"a": 6.379}, "sites": [["Hf", "4a", 0, 0, 0], ["Rh", "4c", 0.25, 0.25, 0.25], ["Bi", "4b", 0.5, 0.5, 0.5]], "relaxed_in": "r²SCAN", "starting_structure": "a calculated one, made by putting other elements into a structure from the Materials Project or the Crystallography Open Database and relaxing it with the learned potential PET-OMat"}, "values": {"binding_energy_from_the_valence_band_top_eV": 15.13, "counted_from": "the valence band's top"}, "ground_state": {"method": "r²SCAN", "program": "dft", "energy_above_hull_meV_per_atom": 0, "magnetic_order": "none"}, "notes_on_the_results": {"notes": ["The same calculation in plain r²SCAN gives 15.73 eV. Part of that difference is the core's own, and alike in all of the element's crystals."]}, "run_times": {"this_property": ["HSE06 single point (3 atoms, 128 k-points): 8 s on 16 vCPUs (AMD EPYC).", "r²SCAN DFPT permittivity and Born charges with their ground state (3 atoms, 8×8×8 k-mesh, 12×12×12 k-mesh for the density and further k-points of its own for the field's response): 39 s on 4 vCPUs (AMD EPYC).", "pydefect, image-charge correction: 2 s on 4 vCPUs (AMD EPYC).", "HSE06 ΔSCF core-level binding energy from a ground state and a spin-polarised core-hole run (24 atoms, 16 k-points): 6.8 min on 16 vCPUs (AMD EPYC).", "r²SCAN single point (3 atoms, 128 k-points): 6 s on 4 vCPUs (AMD EPYC).", "r²SCAN ΔSCF core-level binding energy from a ground state and a spin-polarised core-hole run (24 atoms, 16 k-points): 35 s on 16 vCPUs (AMD EPYC).", "Together these used 2.1 vCPU-hours."]}}